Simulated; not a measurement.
{"formula": "TaPdPt3", "space_group": "C2/c", "property": "plasma frequency and Fermi velocity", "method": {"name": "r²SCAN", "program": "The DFT code and BoltzTraP2 26.3.1", "known_error": "In our tests on 28 metals, its plasma frequencies missed the measured ones by 13% in the median and were mostly too high, most of all in the magnets Fe and FeSn, at 1.7 and 2.6 times the measured."}, "notes": ["BoltzTraP2 interpolated the bands from 3064 irreducible k-points. The sums over the Fermi surface are at 300 K, without spin–orbit coupling. The plasma frequency is Drude's, unscreened. All electrons are taken to have one mean free path λ, which isn't calculated. Correlations that make electrons heavier are left out."], "structure": {"cell": {"a": 4.845, "b": 14.056, "c": 4.815, "beta": 109.53}, "sites": [["Ta", "4e", 0, 0.1478, 0.25], ["Pd", "4e", 0, 0.3479, 0.25], ["Pt", "4e", 0, 0.5531, 0.25], ["Pt", "4e", 0, 0.7486, 0.25], ["Pt", "4e", 0, 0.9478, 0.25]], "relaxed_in": "r²SCAN", "starting_structure": "a calculated one from the Alexandria database"}, "values": {"plasma_frequency_eV": 3.55, "rms_fermi_velocity_1e5_m_per_s": 3.32, "resistivity_times_mean_free_path_1e-16_ohm_m2": 14.6, "lowest_plasma_frequency_eV": 2.84, "highest_plasma_frequency_eV": 4.18, "resistivity_times_mean_free_path_along_best_axis_1e-16_ohm_m2": 11.6, "resistivity_times_mean_free_path_along_worst_axis_1e-16_ohm_m2": 19.5}, "ground_state": {"method": "r²SCAN", "program": "dft", "energy_above_hull_meV_per_atom": 51, "magnetic_order": "none"}, "notes_on_the_results": {"notes": ["The plasma frequency is 4.18 eV at 13° from the normal to the ab plane, 3.51 at 13° from a and 2.84 along b, with a root mean square of 3.55. On their own k-mesh, these sums have 0.68 states per eV and atom at the Fermi level.", "The resistivity times λ is 11.6 × 10⁻¹⁶ Ω m² at 7° from the normal to the ab plane, 14.8 at 7° from a and 19.5 along b, with a harmonic mean of 14.6."]}, "run_times": {"this_property": ["r²SCAN single point with band energies, 9 runs (10 atoms, 336 k-points): from 14 s (bands at 154 k-points) to 40 s (bands at 1,021 k-points) on 16 vCPUs (Intel Xeon), summing to 4.2 min.", "BoltzTraP2, band interpolation and Boltzmann transport, 4 runs (10 atoms, 7 bands): from 3 s (154 irreducible k-points) to 46 s (3,064 irreducible k-points) on 4 vCPUs (AMD EPYC), summing to 58 s.", "Together these used 71 vCPU-minutes."]}}